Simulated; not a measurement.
{"formula": "Ca2BiPtO6", "space_group": "P2_1/c", "property": "orbital make-up of the electronic states", "method": {"name": "r²SCAN, with Löwdin's projections of the states", "program": "our DFT code", "known_error": "In our tests on 61 crystals, our DFT code and VASP agreed within 0.05 eV on a centre and 1 point on a share nine times in ten, but another choice of orbitals often changes a share by 10 to 60% of itself, and typically moves a centre by 0.1 eV, or by 0.3 for an early metal's d and 0.7 for a metal's p."}, "notes": ["Our DFT code projects the states on free atoms' orbitals, made orthogonal by Löwdin's method, and our own script averages over energy, so counts and shares are approximate.", "A shell's centre is the mean energy of the middle 80% of its filled states, over all its element's atoms, and its marks are the means around their 10% and 90% points. Its count includes its share of the bonds, so a formally empty shell has one too.", "What a shell has below the lowest energy that is counted, as in the 2s bands of N, O and F, is left out, so its count can be short.", "Energies are from the Fermi level, and states are counted down to −12 eV, or −17 for Bi 6s. A shell may have gaps between its marks, so its centre is a mean and needn't be a level. Weight in a distant band can pull a mark far out, and the centre too.", "Densities of states are of both spins, and are converged to about 5%, except beside narrow peaks and in dips. Those at the Fermi level are averaged over about 0.1 eV, so beside a steep edge they take in its tail.", "The rest of the states lies in shells that aren't named, such as most elements' outer s, or in no orbital, as between the atoms. Most metals' empty p shells aren't projected on, so their neighbours' counts and shares take in part of that weight.", "The empty d shell of Ca is projected on for the shares, and not for the counts.", "The d shell of Ca is wide enough to take in part of the neighbours' states, so its weight at the Fermi level can be too high.", "These states are calculated without spin–orbit coupling, which would split Bi 6p and Pt 5d.", "The remaining notes are on the crystal's structure and ground state.", "Without a U, r²SCAN can turn an insulating oxide or halide with moments into a metal.", "r²SCAN can give a metal moments that are too large, or that the real one lacks, and can choose the wrong order."], "values": {"filled_shells": {"Bi 6s": {"electrons_per_atom": 1.5, "centre_eV": -9.04, "lower_mark_eV": -10.7, "upper_mark_eV": -1.0}, "Bi 6p": {"electrons_per_atom": 1.2, "centre_eV": -5.1, "lower_mark_eV": -6.8, "upper_mark_eV": -2.3}, "Pt 5d": {"electrons_per_atom": 7.6, "centre_eV": -4.09, "lower_mark_eV": -6.5, "upper_mark_eV": -0.8}, "O 2p": {"electrons_per_atom": 5.1, "centre_eV": -3.37, "lower_mark_eV": -6.2, "upper_mark_eV": -1.3}}, "states_at_the_fermi_level_per_eV_per_atom": 0.075, "mean_states_per_eV_per_atom_in_ranges_from_the_fermi_level": {"−1.5 to 0 eV": 0.43, "−0.3 to 0 eV": 0.31, "0 to 0.3 eV": 0.2, "0 to 1.5 eV": 0.067}, "shares_at_the_fermi_level_percent": {"O 2p": 62, "Bi 6s": 16, "Pt 5d": 14, "Ca 3d": 2, "the rest": 5}, "states_at_the_fermi_level_per_eV_per_atom_of_its_element": {"Ca 3d": 0.007, "Bi 6s": 0.12, "Bi 6p": 0.002, "Pt 5d": 0.11, "O 2p": 0.078}}, "structure": {"cell": {"a": 5.582, "b": 5.834, "c": 9.668, "beta": 124.1}, "sites": [["Ca", "4e", 0.2736, 0.0641, 0.7519], ["Bi", "2a", 0, 0, 0], ["Pt", "2d", 0.5, 0, 0.5], ["O", "4e", 0.1436, 0.0527, 0.2665], ["O", "4e", 0.2713, 0.6882, 0.0634], ["O", "4e", 0.3876, 0.2106, 0.0657]], "relaxed_in": "r²SCAN", "starting_structure": "a calculated one from the Alexandria database"}, "ground_state": {"method": "r²SCAN", "program": "our DFT code", "energy_above_hull_meV_per_atom": 61, "magnetic_order": "ferromagnetic", "kind_of_order_is_decided_in_this_method": false}, "notes_on_the_results": {"notes": ["Within 1.5 eV of the Fermi level the density of states, per eV and atom and averaged over about 0.1 eV, is highest (0.63) at −1.05 eV. It stays above half of that from −1.48 to −0.53 eV. Unaveraged, it is under 0.002, as in a gap or a very light band, from about +0.53 to +1.63 eV.", "The remaining notes are on the crystal's structure and ground state.", "Spin–orbit coupling takes the ground state's density of states at the Fermi level from 0.08 to 0.14 per eV per atom."]}, "run_times": {"this_property": ["Our DFT code, r²SCAN single point with density of states, 2 runs (20 atoms, 210 k-points, 1,056-point k-mesh for the density of states, spin-polarised): 2.3 to 2.5 min each on 16 vCPUs (AMD EPYC).", "Of these, the runs added for the analysis of the shells (methods run: r²SCAN) used 40 vCPU-minutes.", "Of these, the runs added for the analysis of the Fermi level (methods run: r²SCAN) used 37 vCPU-minutes.", "A calculation may also rest on runs that weren't added for it."]}}